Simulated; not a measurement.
{"formula": "BiS2", "space_group": "C2/m", "property": "infrared spectrum", "method": {"name": "r²SCAN+rVV10, from the harmonic vibrations at Γ and the Born charges, with the response to a field in r²SCAN", "program": "dft", "known_error": "In our tests of r²SCAN on 200 measured infrared and Raman lines of 41 crystals, half of the frequencies were within 1.6% and nine in ten within 7%, soft ones worst, but no intensity was compared with a measurement."}, "notes": ["By symmetry, the optical modes are 12Ag + 6Bg, seen in Raman spectra alone; and 5Au + 10Bu, seen in infrared spectra alone.", "The lines are at their harmonic, transverse frequencies. Stability away from Γ wasn't calculated. Only some are described one by one, mostly the strongest. Intensities are areas, averaged over directions and for a mole of the formula as it's written. A relative one has the largest as 100, and is null where symmetry forbids the line. Brackets give the direction of the field that is absorbed. Only the main shares of the kinetic energy are given. A line with no motion named may still stretch bonds.", "The values leave out spin–orbit coupling.", "The remaining notes are on the crystal's structure and ground state.", "Without spin–orbit coupling, the gap in r²SCAN+rVV10 of a compound of Pb, Bi or Po can be far wider than the real one, as it is in PbTe and Bi₂Te₃.", "With spin–orbit coupling a gap in r²SCAN+rVV10 is usually too narrow, so it needn't be nearer the real one than the gap without."], "structure": {"cell": {"a": 15.835, "b": 4.021, "c": 11.404, "beta": 127.47}, "sites": [["Bi", "4i", 0.1053, 0, 0.3844], ["Bi", "4i", 0.203, 0, 0.1047], ["S", "4i", 0.1565, 0, 0.841], ["S", "4i", 0.2866, 0, 0.6509], ["S", "4i", 0.4229, 0, 0.4653], ["S", "4i", 0.4642, 0, 0.052]], "relaxed_in": "r²SCAN+rVV10", "starting_structure": "a calculated one from the Materials Project"}, "values": {"infrared_active_lines": 15, "strongest_line_cm-1": 75, "its_intensity_km_per_mol": 671, "total_intensity_km_per_mol": 1807, "highest_polar_longitudinal_frequency_cm-1": 299, "lines": [{"frequency_cm-1": 27, "symmetry": "Au (∥ b)", "relative_intensity": 0, "raman_active": false, "kinetic_energy": "Bi 90%"}, {"frequency_cm-1": 75, "symmetry": "Au (∥ b)", "relative_intensity": 100, "raman_active": false, "kinetic_energy": "S 79%, Bi 21%", "motion": "shifts S₂ groups"}, {"frequency_cm-1": 114, "symmetry": "Au (∥ b)", "relative_intensity": 22, "raman_active": false, "kinetic_energy": "S 88%", "motion": "stretches Bi–S"}, {"frequency_cm-1": 126, "symmetry": "Bu (⊥ b)", "relative_intensity": 9, "raman_active": false, "kinetic_energy": "S 88%", "motion": "shifts S₂ groups"}, {"frequency_cm-1": 160, "symmetry": "Bu (⊥ b)", "relative_intensity": 50, "raman_active": false, "kinetic_energy": "S 87%", "motion": "shifts S₂ groups"}, {"frequency_cm-1": 181, "symmetry": "Bu (⊥ b)", "relative_intensity": 34, "raman_active": false, "kinetic_energy": "S 80%, Bi 20%", "motion": "stretches Bi–S"}, {"frequency_cm-1": 219, "symmetry": "Bu (⊥ b)", "relative_intensity": 9, "raman_active": false, "kinetic_energy": "S 99%", "motion": "stretches Bi–S"}, {"frequency_cm-1": 233, "symmetry": "Bu (⊥ b)", "relative_intensity": 15, "raman_active": false, "kinetic_energy": "S 94%", "motion": "stretches Bi–S"}, {"frequency_cm-1": 273, "symmetry": "Bu (⊥ b)", "relative_intensity": 9, "raman_active": false, "kinetic_energy": "S 94%", "motion": "stretches Bi–S"}, {"frequency_cm-1": 494, "symmetry": "Ag", "relative_intensity": null, "raman_active": true, "kinetic_energy": "S 100%", "motion": "stretches S–S"}], "all_absorbing_lines_cm-1": [27, 45, 59, 75, 114, 119, 126, 160, 181, 191, 196, 219, 233, 273, 294], "their_relative_intensities": [0, 1, 4, 100, 22, 5, 9, 50, 34, 3, 4, 9, 15, 9, 4]}, "ground_state": {"method": "r²SCAN+rVV10", "program": "dft", "energy_above_hull_meV_per_atom": 11, "magnetic_order": "none"}, "notes_on_the_results": {"notes": ["The Born charges, as means over directions and each element's atoms, are 5.18 for Bi and −2.59 for S."]}, "run_times": {"this_property": ["r²SCAN+rVV10 finite-difference Γ-point phonons with their ground state (12 atoms, 60 k-points): 8.5 min on 16 vCPUs (Intel Xeon).", "r²SCAN DFPT permittivity and Born charges with their ground state (12 atoms, 60 k-points, 120-point k-mesh for the field's response in a reduced basis): 4.3 min on 16 vCPUs (AMD EPYC).", "Together these used 3.4 vCPU-hours."]}}